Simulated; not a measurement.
{"formula": "La2Ir4ZnSi3", "space_group": "P-4m2", "property": "Mössbauer parameters", "of": {"nucleus": "193Ir"}, "method": {"name": "r²SCAN", "program": "dft", "known_error": "These runs use's own PAW data, which differ from the ground state's."}, "notes": ["Spin–orbit coupling is left out, which can move the gradients at and beside Ir. In our tests it moved some heavy elements' by next to nothing, and Bi's in Bi₂Se₃ by over half."], "values": {"sites": {"Ir1": {"isomer_shift_mm_per_s": 0.02, "quadrupole_splitting_mm_per_s": 1.24, "Vzz_1e21_V_per_m2": 8.05, "asymmetry": 0, "Vzz_axis": "along c"}, "Ir2": {"isomer_shift_mm_per_s": 0.0, "quadrupole_splitting_mm_per_s": 1.26, "Vzz_1e21_V_per_m2": 8.17, "asymmetry": 0, "Vzz_axis": "along c"}, "Ir3": {"isomer_shift_mm_per_s": 1.29, "quadrupole_splitting_mm_per_s": 3.86, "Vzz_1e21_V_per_m2": 25.0, "asymmetry": 0.12, "Vzz_axis": "at right angles to c"}}, "mean_isomer_shift_mm_per_s": 0.65}, "structure": {"cell": {"a": 4.193, "c": 10.105}, "sites": [["La", "2g", 0, 0.5, 0.2549], ["Ir", "1a", 0, 0, 0], ["Ir", "1b", 0.5, 0.5, 0], ["Ir", "2g", 0, 0.5, 0.6356], ["Zn", "1c", 0.5, 0.5, 0.5], ["Si", "1d", 0, 0, 0.5], ["Si", "2g", 0, 0.5, 0.8754]], "relaxed_in": "r²SCAN", "starting_structure": "a calculated one from the Alexandria database"}, "ground_state": {"method": "r²SCAN", "program": "dft", "energy_above_hull_meV_per_atom": 7, "magnetic_order": "none"}, "notes_on_the_results": {"notes": ["The parameters are for atoms at rest. Velocities are for the γ ray of 73 keV. The splitting has the sign of eQVzz, for the ground level's tabulated quadrupole moment Q of +751 mb (Stone, IAEA, INDC(NDS)-0833, 2021). A site's number counts its element's sites in the structure's order.", "By Löwdin's projections in the DFT code, Ir1's d orbitals hold 8.08 electrons, and dxy + dx²−y² − (dxz + dyz)/2 − dz² is −0.22, with z along the axis of Vzz; Ir2's d orbitals hold 8.08 electrons, and dxy + dx²−y² − (dxz + dyz)/2 − dz² is −0.21, with z along the axis of Vzz; Ir3's d orbitals hold 8.24 electrons, and dxy + dx²−y² − (dxz + dyz)/2 − dz² is −0.13, with z along the axis of Vzz. These counts move charge from anions to cations, so they compare only between sites with like neighbours, and to about 0.03 electron. A positive imbalance makes Vzz more positive, but uneven p orbitals, which aren't counted, often outweigh it.", "The isomer shift is against Ir metal, from the density at the nucleus by a straight line that is fitted to the measured shifts of 7 sites. So few sites make the known error itself unsure, and five of them are complex ions, which we calculated in salts of our own choice."]}, "run_times": {"this_property": ["r²SCAN single point with electric field gradients (10 atoms, 2,250 k-points): 2.0 min on 4 vCPUs (Intel Xeon).", "r²SCAN single point with electric field gradients on a coarser k-mesh as a check (10 atoms, 1,024 k-points): 44 s on 4 vCPUs (Intel Xeon).", "r²SCAN single point (10 atoms, 486 k-points): 37 s on 4 vCPUs (AMD EPYC).", "Together these used 13 vCPU-minutes."]}}